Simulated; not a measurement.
{"title": "On bare α-Fe₂O₃(01-12), one Fe atom takes 1 acac", "sort": "removal by an acid", "process": "A model of a step in thermal atomic layer etching. Materials and reagents are varied systematically, so this pair needn't be a known or workable etch.", "surface": "bare α-Fe₂O₃(01-12). The reacting atom is one of the top Fe atoms, chosen for its low coordination. It starts with 5 O as neighbours.", "notation": "Each energy is that of its equation's right side less the left, so it's negative where energy is released. What isn't in square brackets is a gas. acac is acetylacetonate.", "series": [{"series": "On oxides, a metal atom takes 1 acac", "what_changes": "the surface", "here": "bare α-Fe₂O₃(01-12)"}, {"series": "On bare α-Fe₂O₃(01-12), one Fe atom takes 1 of an anionic ligand", "what_changes": "the ligand", "here": "acac"}, {"series": "On bare α-Fe₂O₃(01-12), one Fe atom takes one acac after another", "what_changes": "their number", "here": 1}], "method": {"slab": "The slab was cut from the crystal, at r²SCAN+rVV10's lattice, as a stoichiometric and nonpolar one whose ending the learned potential PET-MAD chose. Both its sides were relaxed in r²SCAN+rVV10 before its lowest atoms were held. Its ions start in high spin, in an antiferromagnetic order. The searches for lower electronic states keep that order, and no Hubbard U is used. For this record DFT relaxed all but the 50 held atoms of the slab's 150 (Fe₆₀O₉₀), in a periodic cell of 11.36 by 11.91 Å at 86° (1.35 nm²) that is 30 Å high.", "dft": "Plane-wave PAW DFT in our DFT code, with a cutoff of 570 eV (around which the plane waves fade out), the Γ point alone, Gaussian smearing of 0.02 eV and a dipole correction. Each gas is one molecule in a box, at the same cutoff. Structures were converged on r²SCAN+rVV10's own forces, to 0.03 eV/Å unless a doubt says otherwise, by our optimiser, in which a learned potential only chooses the next point. Each energy is then a single point with a search for lower electronic states, magnetic ones included. The values in HSE06-D3(BJ), rev-vdW-DF2, RPBE and ωB97M-V are such single points on r²SCAN+rVV10's structures, and not those methods' own minima or saddles. RPBE has no dispersion term, so can put a state that dispersion binds, as it does a large adsorbed molecule, far too high.", "search": "Each changed surface was searched with the potential PET-MAD-S 1.6, learned from r²SCAN without spin, with D3(BJ) added, in 432 relaxations from random starts, short hot dynamics, ligands placed anew, hops of anions and hops of protons. That potential was shown Ga in place of Fe. The lowest forms were then annealed and ranked again by a second learned potential, for further starts. Only forms in which every ligand is whole and bonded to the reacting atom, and no other metal atom has moved by over 1.6 Å, were counted. Those counts include a deeper search, from new starts and with more moves of anions, for the surface with 1 acac on its Fe atom and 1 H on its O atoms. Molecules' shapes and spins were searched with the learned potential OrbMol-v2. DFT relaxed the lowest one or few of each, and its own lowest is given. A lower form may exist."}, "known_errors": ["This sort missed our check against whether acetylacetone etches oxide powders continuously, a little or not at all, which tests only an order. Over 9 cases, the energy of an atom's whole removal from one flat face in r²SCAN+rVV10 put 7 of 20 like pairs (35%) in the measured order, where the mark was 75% and chance gives 50%. So these energies alone don't tell which oxides an acid etches. No other acid was tested. Split afterwards, 4 of 6 pairs of one valence were right, but only 3 of the other 14. The likely reason is that these energies lack the entropy of the gas that is used up, and so favour a metal that takes more ligands.", "A search with twice the effort and another seed led DFT to a form of one of the changed surfaces over 0.1 eV lower in 11 of 46 repeated cases (by up to 1.33 eV). Those repeats were made without any deeper search. On halides, slabs with 1.5 to 2.1 times the atoms changed 12 cases' energies by 0.076 eV on average (2.1% of their mean size), and by at most 0.22. VASP, on the same structures and where it found the same total moments, changed 26 cases' energies by 0.035 eV on average (1.3% of their mean size), and by at most 0.18. A finer k-mesh changed 24 cases' energies by 0.007 eV on average (0.2% of their mean size), and by at most 0.08.", "With two or more ligands on the atom, one search alone can miss a far lower form. ", "Molecules and crystals passed our check of the changes between like cases, against measured or tabulated enthalpies, which include the vibrations that these energies lack. r²SCAN+rVV10's mean errors, with their shares of the enthalpies' mean size, were 0.17 eV (5%) for 19 sublimations of halides, 0.10 eV (9%) for 13 gaseous dimers and adducts, 0.31 eV (33%) for 9 gas reactions that each exchange two to four F for Cl (half of it from InF₃ alone) and 0.33 eV (35%) for 4 reactions that form gaseous acetylacetonates. In the first two groups its values mostly lie above the enthalpies. On r²SCAN+rVV10's structures the four shares were 4, 8, 50 and 52% in HSE06-D3(BJ); 11, 10, 39 and 46% in rev-vdW-DF2; 43, 42, 41 and 53% in RPBE; 4, 5, 35 and 24% in ωB97M-V.", "Energies are electronic ones, extrapolated to no smearing, with no zero-point, thermal or entropy terms and no spin–orbit coupling. They hold for this slab and coverage, and the slab's size wasn't varied for this case.", "These are differences between minima. No barrier was calculated, nor any decomposition of the ligands, and each gas is the one written molecule, though some would condense or form larger ones."], "values": [{"quantity": "energy to take up the last ligand from its acid", "definition": "[the starting surface] + Hacac → [the surface with 1 acac on its Fe atom and 1 H on its O atoms]", "eV": {"r²SCAN+rVV10": -2.18, "HSE06-D3(BJ)": -2.11, "rev-vdW-DF2": -1.52, "RPBE": -0.35, "ωB97M-V": -2.49}, "agreement": "The 4 methods with dispersion agree on the sign, and span 0.97 eV, or 44% of r²SCAN+rVV10's value. RPBE, without dispersion, has the same sign as r²SCAN+rVV10."}], "notes": ["HSE06-D3(BJ)'s values are less sure, since the program warned of the starting surface and the surface with 1 acac on its Fe atom and 1 H on its O atoms (dispersion reference change).", "D3's coefficients for Fe switch near these structures, by a step of about 0.15 eV for each such atom, so HSE06-D3(BJ)'s values, and any that build on them, are less sure."], "states": {"about": "All of these are r²SCAN+rVV10's, unless a key names another method. An atom's number is its place in the cell, and a bonded neighbour is any atom within about 1.3 times the sum of the covalent radii. Atoms' moments are Hirshfeld's. A slab's gap and edges are those of the whole thin slab at its k-points, surface states and underside included, so they aren't the material's own. The dipole is the whole cell's, and is positive where its positive end is on top. Numbers differ from state to state. Positions are those of the reacting atom, its ligands and their bonded neighbours, or of the atoms around a vacancy, with the vacuum along +z.", "each": [{"state": "the starting surface", "formula": "Fe₆₀O₉₀", "bonded_neighbours_Å": {"Fe35": "O137 1.84, O134 1.89, O103 1.97, O101 1.98, O102 2.18"}, "bonds_that_tie_it_to_the_surface_Å": {"Fe35": [1.84, 1.89, 1.97, 1.98, 2.18]}, "bader_charges_e": {"Fe35": 1.76}, "moments_muB": {"cell": 0.0, "Fe35": -3.85, "sizes on the other Fe": "3.85 to 3.90"}, "gap_eV": {"r²SCAN+rVV10": 1.35, "HSE06-D3(BJ)": 3.24}, "band_edges_from_the_vacuum_eV": {"r²SCAN+rVV10": {"highest_filled": -5.79, "lowest_empty": -4.45}, "HSE06-D3(BJ)": {"highest_filled": -6.78, "lowest_empty": -3.55}}, "dipole_e_Å": 0.01, "positions_Å": "Fe35 8.18 10.28 15.08; O101 9.91 11.05 14.50; O102 9.13 8.40 14.50; O103 7.46 10.23 13.24; O134 6.82 9.03 15.50; O137 7.30 11.84 15.50"}, {"state": "the surface with 1 acac on its Fe atom and 1 H on its O atoms", "formula": "Fe₆₀C₅H₈O₉₂", "other_starts_relaxed_by_dft_lie_higher_by_eV": [0.0, 0.85], "bonded_neighbours_Å": {"Fe35": "O137 1.86, O157 1.93, O101 1.95, O134 2.09, O103 2.13, O102 2.22", "H165": "O134 0.97"}, "bonds_that_tie_it_to_the_surface_Å": {"Fe35": [1.86, 1.95, 2.09, 2.13, 2.22]}, "ligands'_bonds_to_metal_atoms_Å": ["acac: O151–Fe36 1.96, O157–Fe35 1.93"], "rise_from_its_starting_place_Å": 0.18, "bader_charges_e": {"Fe35": 1.85, "O151": -1.24, "O157": -1.24, "sum over the ligands": -0.63}, "moments_muB": {"cell": 0.0, "Fe35": -3.94, "sizes on the other Fe": "3.84 to 3.92"}, "gap_eV": {"r²SCAN+rVV10": 1.24, "HSE06-D3(BJ)": 3.08}, "band_edges_from_the_vacuum_eV": {"r²SCAN+rVV10": {"highest_filled": -5.15, "lowest_empty": -3.91}, "HSE06-D3(BJ)": {"highest_filled": -6.2, "lowest_empty": -3.12}}, "dipole_e_Å": 0.44, "positions_Å": "Fe35 8.34 10.34 15.26; Fe36 9.34 6.58 15.32; O101 9.96 11.08 14.46; O102 9.11 8.42 14.46; O103 7.46 10.16 13.33; O134 6.76 9.02 15.64; O137 7.29 11.86 15.47; O151 8.81 7.25 17.09; C152 9.70 7.37 18.02; C153 10.18 6.10 18.66; C154 10.26 8.59 18.39; C155 9.96 9.83 17.81; C156 10.80 11.03 18.13; O157 8.96 10.01 17.06; H158 9.32 5.53 19.00; H159 10.86 6.28 19.48; H160 10.67 5.50 17.89; H161 11.06 8.57 19.13; H162 11.86 10.79 18.08; H163 10.59 11.37 19.15; H164 10.55 11.85 17.45; H165 7.08 8.40 16.32"}, {"state": "Hacac", "formula": "C₅H₈O₂", "bonded_neighbours_Å": {"H1": "O8 1.03"}, "bader_charges_e": {"H1": 0.65, "O8": -1.2}}]}, "run_times": ["r²SCAN+rVV10 relaxation in our DFT code, with the learned potential PET-MAD choosing the steps, 4 runs (150 to 165 atoms): 288 to 551 s each on 16 vCPUs (AMD EPYC).", "r²SCAN+rVV10 single point in our DFT code, with a search for lower electronic states, 4 runs (150 to 165 atoms): 230 to 371 s each on 16 vCPUs (AMD EPYC).", "search for low forms with the learned potential PET-MAD and D3(BJ), 4 runs (152 to 165 atoms): 1,749 to 4,402 s each on 16 vCPUs (AMD EPYC, Intel Xeon).", "search for low forms with the learned potential PET-MAD and D3(BJ) (150 atoms): 2,858 s on 32 vCPUs (AMD EPYC).", "rev-vdW-DF2 single point in our DFT code, with a search for lower electronic states, 2 runs (150 to 165 atoms): 80 to 98 s each on 16 vCPUs (AMD EPYC).", "RPBE single point in our DFT code, with a search for lower electronic states, 2 runs (150 to 165 atoms): 69 to 80 s each on 16 vCPUs (AMD EPYC).", "HSE06-D3(BJ) single point in our DFT code, with a search for lower electronic states, 2 runs (150 to 165 atoms): 28 to 29 s each on one H200.", "ωB97M-V single point in our DFT code, with a search for lower electronic states (150 atoms): 61 s on one H100.", "anneals by molecular dynamics, and relaxations with a learned potential, and not DFT (165 atoms): 94 s on one shared H100.", "ωB97M-V single point in our DFT code, with a search for lower electronic states (165 atoms): 83 s on one H200.", "search for a molecule's low forms with the learned potential OrbMol-v2 (15 atoms): 105 s on 8 vCPUs (AMD EPYC).", "r²SCAN+rVV10 relaxation of a molecule in our DFT code, with the learned potential OrbMol-v2 choosing the steps (15 atoms): 28 s on 16 vCPUs (AMD EPYC).", "r²SCAN+rVV10 single point of a molecule in our DFT code, with a search for lower electronic states (15 atoms): 48 s on 8 vCPUs (AMD EPYC).", "rev-vdW-DF2 single point of a molecule in our DFT code, with a search for lower electronic states (15 atoms): 30 s on 8 vCPUs (AMD EPYC).", "RPBE single point of a molecule in our DFT code, with a search for lower electronic states (15 atoms): 18 s on 8 vCPUs (AMD EPYC).", "HSE06-D3(BJ) single point of a molecule in our DFT code, with a search for lower electronic states (15 atoms): 13 s on one H200.", "ωB97M-V single point of a molecule in our DFT code, with a search for lower electronic states (15 atoms): 21 s on one H200."]}